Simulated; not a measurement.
{"formula": "La3Co2Ni7", "space_group": "R-3m", "property": "magnetic ground state among collinear orders", "method": {"name": "r²SCAN", "program": "dft", "known_error": "On metals of V to Ni other than oxides and halides in our tests, it told rightly whether a magnet has a net moment or is an antiferromagnet in 82 of 96, made strong magnets' net moments 14% too large on average, and gave moments to 13 of 22 that have no magnetic order. Its competing phases and elements may have used any of our builds. Put on one zero, their energies agreed within 0.13 meV per atom in nine of ten, but about one magnetic run in fifty ended in another state."}, "notes": ["The moments are spins alone, and a site's is that within a sphere whose radius is about 0.4 of its atom's shortest bond.", "A label such as La1 counts that element's sites, in the structure's order.", "r²SCAN puts the magnetic metals Cr, Fe and Co too low in energy beside many of their compounds, so one that has been made can seem unstable, most of all where that element is among its competing phases.", "Plain r²SCAN's moments in the antiferromagnetic metals that we tested were about right where the measured ones are large, but 1 to 2 μB too high where those are about 2 μB or less. Plain r²SCAN also gives moments, small or large, to many metals that have no magnetic order."], "caution": "Some of these results are doubtful; see the notes after them.", "structure": {"cell": {"a": 5.022, "c": 24.94}, "sites": [["La", "3a", 0, 0, 0], ["La", "6c", 0, 0, 0.1376], ["Co", "6c", 0, 0, 0.3326], ["Ni", "3b", 0, 0, 0.5], ["Ni", "18h", 0.1657, 0.8343, 0.4128]], "relaxed_in": "r²SCAN", "starting_structure": "a calculated one from the Alexandria database"}, "values": {"magnetic_order": "antiferromagnetic", "kind_of_order_is_decided_in_this_method": false, "net_moment_μB_per_formula_unit": 0.0, "site_moments_μB": {"La1": [0.13, -0.13], "La2": [0.05, -0.05], "Co": [1.72, -1.72], "Ni2": [0.29, -0.29]}, "list_of_orders": [{"order": "parallel spins", "energy_meV_per_magnetic_atom": 0}, {"order": "the ground state's order (spins opposed in none of the Co–Co pairs at 2.90 Å, none at 5.80 Å and all at 8.35 Å)", "energy_meV_per_magnetic_atom": 0.2}, {"order": "spins opposed in 1/3 of the Co–Co pairs at 2.90 Å, 2/3 at 5.80 Å and none at 8.35 Å", "energy_meV_per_magnetic_atom": 72}, {"order": "spins opposed in 1/3 of the Co–Co pairs at 2.90 Å, all at 5.80 Å and none at 8.35 Å", "energy_meV_per_magnetic_atom": 77}, {"order": "spins opposed in all of the Co–Co pairs at 2.90 Å, all at 5.80 Å and all at 8.35 Å", "energy_meV_per_magnetic_atom": 144}]}, "ground_state": {"method": "r²SCAN", "program": "dft", "energy_above_hull_meV_per_atom": 59}, "notes_on_the_results": {"notes": ["By their coarse meshes of k-points, the list's energies can be several meV off.", "The magnetic order is undecided, since the lowest states are too close to rank with confidence. One of them has a net moment of 3.7 μB per formula unit, and the values are for another. Spins are parallel out to 7.67 Å, and opposed in all of the Co–Co pairs at 8.35 Å and in none at 8.70 Å. The spins form alternating (001) layers, 8.3 Å apart.", "This is the lowest state found from ten collinear starts. The list's distances and energies, per Co, are from rougher runs with fewer k-points, on the structure relaxed from parallel spins. With the full k-points, and relaxed only where that promised a gain, this state lies 1.4 meV per Co below parallel spins. Relaxing this order promised next to no gain, so its structure is the one to which the parallel start relaxed. The list leaves out further states, from +91 up."]}}